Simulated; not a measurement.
{"formula": "Nb6FeNi", "space_group": "I4/mmm", "property": "relaxed structure and formation energy", "method": {"name": "r²SCAN", "program": "dft", "known_error": "On magnetic metals in our tests, it missed measured formation enthalpies by 0.08 eV per atom and volumes by 2% on average. Its competing phases and elements may have used any of our builds. Put on one zero, their energies agreed within 0.13 meV per atom in nine of ten, but about one magnetic run in fifty ended in another state."}, "notes": ["A learned potential took the relaxation's first steps, and DFT finished it. No distortion of lower symmetry was looked for, except any that an order of spins or orbitals brings, so the crystal may be unstable against one.", "The hull is built from a list of measured and predicted phases of these elements, in the same method. Most of those were relaxed by a learned potential and then loosely by DFT, which in a few left the potential's cell as it was.", "In our tests the cohesive energies of 22 transition metals missed by 0.4 eV per atom on average, and a compound carries its elements' errors in proportion.", "The states at the Fermi level are averaged over about 0.1 eV.", "A label such as Nb1 counts that element's sites, in the structure's order.", "The formation energy is relative to bcc Nb, ferromagnetic bcc Fe and ferromagnetic fcc Ni.", "r²SCAN puts the magnetic metals Cr, Fe and Co too low in energy beside many of their compounds, so one that has been made can seem unstable, most of all where that element is among its competing phases. In our tests, the formation energies of CoSb, Co₂P, Zr₂Co, HfCo₂, FeGe, FeSi and Cr₃Si lay about 0.1 to 0.2 eV per atom above measured ones, but those of Pt's alloys with Cr or Fe (CrPt₃, FePt, FePt₃ and Fe₃Pt) lay about as far below.", "r²SCAN can give a metal moments that are too large, or that the real one lacks, and can choose the wrong order."], "caution": "Some of these results are doubtful; see the notes after them.", "structure": {"cell": {"a": 4.599, "c": 12.369}, "sites": [["Nb", "4e", 0, 0, 0.2479], ["Nb", "8g", 0, 0.5, 0.119], ["Fe", "2a", 0, 0, 0], ["Ni", "2b", 0, 0, 0.5]], "relaxed_in": "r²SCAN", "before_relaxation": {"source": "a calculated one from the Alexandria database", "space_group": "I4/mmm", "cell": {"a": 4.598, "c": 12.511}, "sites": [["Nb", "4e", 0, 0, 0.2485], ["Nb", "8g", 0, 0.5, 0.1188], ["Fe", "2a", 0, 0, 0], ["Ni", "2b", 0, 0, 0.5]]}}, "values": {"formation_energy_eV_per_atom": 0.03, "energy_above_hull_meV_per_atom": 101, "cohesive_energy_eV_per_atom": 5.96, "band_gap_eV": 0.0, "states_at_fermi_level_per_eV_per_atom": 0.84, "unenhanced_sommerfeld_coefficient_mJ_per_K2_per_mol_of_atoms": 1.99, "density_g_per_cm3": 8.53, "volume_Å3_per_atom": 16.35, "magnetic_order": "antiferromagnetic", "kind_of_order_is_decided_in_this_method": true, "net_moment_μB_per_formula_unit": 0.0, "dimensions_of_bonding": 3, "is_polar": false, "nearest_neighbours_Å": {"Nb–Fe": 2.73, "Nb–Ni": 2.73, "Nb–Nb": 2.8}, "neighbours": {"Nb1": "12 Nb (4 at 2.80, 4 at 2.83 and 4 at 3.25 Å), 1 Fe at 3.07 Å and 1 Ni at 3.12 Å", "Nb2": "2 Fe at 2.73 Å, 2 Ni at 2.73 Å and 10 Nb at 2.80 to 3.25 Å", "Fe": "10 Nb (8 at 2.73 and 2 at 3.07 Å)", "Ni": "10 Nb (8 at 2.73 and 2 at 3.12 Å)"}, "shortest_distances_of_other_pairs_Å": {"Fe–Ni": 3.25}, "lowest_mixture_of_other_formulas": [{"formula": "Nb", "share_of_atoms": 0.393}, {"formula": "Nb2Ni", "space_group": "I4/mcm", "share_of_atoms": 0.375, "formation_energy_eV_per_atom": -0.169, "structure_is_by_analogy": true}, {"formula": "Nb6Fe7", "space_group": "R-3m", "share_of_atoms": 0.232, "formation_energy_eV_per_atom": -0.033, "structure_is_from": "the Materials Project"}], "energy_above_that_mixture_meV_per_atom": 101}, "notes_on_the_results": {"notes": ["Another structure of this formula, one built by analogy with a form of V₆FeNi, in space group Pm-3, lies 45 meV per atom below the crystal. That structure has a formation energy of −0.015 eV per atom and 16.5 Å³ per atom, and is listed with 8 atoms in its primitive cell. On its own mesh of k-points, that structure's gap is zero in r²SCAN."]}, "run_times": {"relaxation_and_ground_state": ["The learned potential PET-OMat, first guess at the structure, which DFT may not use (8 atoms): 10 s on 4 vCPUs (AMD EPYC).", "r²SCAN single point, 9 runs: from 7 s (8 atoms, 243 k-points, light settings) to 54 s (8 atoms, 800 k-points, spin-polarised) on 4 vCPUs (Intel Xeon), summing to 3.5 min.", "r²SCAN single point, 5 runs (16 atoms, spin-polarised): from 12 s to 26 s (both of those: 128 k-points, light settings) on 16 vCPUs, summing to 95 s.", "r²SCAN relaxation, 2 runs (spin-polarised, 5 steps): 14 s (8 atoms, 288 k-points) and 18 s (16 atoms, 144 k-points) on 16 vCPUs (Intel Xeon).", "r²SCAN single point, 2 runs (8 atoms, spin-polarised, light settings): 2.3 min (243 k-points) and 4.6 min (256 k-points) on 4 vCPUs (Intel Xeon).", "r²SCAN single point with band energies (16 atoms, 324 k-points, bands at 101 k-points, spin-polarised): 36 s on 16 vCPUs (Intel Xeon).", "Together these used 86 vCPU-minutes."]}}